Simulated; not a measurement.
{"formula": "La2NiIr4As3", "space_group": "P-4m2", "property": "orbital make-up of the electronic states", "method": {"name": "r²SCAN, with Löwdin's projections of the states", "program": "our DFT code", "known_error": "In our tests on 61 crystals, our DFT code and VASP agreed within 0.05 eV on a centre and 1 point on a share nine times in ten, but another choice of orbitals often changes a share by 10 to 60% of itself, and typically moves a centre by 0.1 eV, or by 0.3 for an early metal's d and 0.7 for a metal's p."}, "notes": ["Our DFT code projects the states on free atoms' orbitals, made orthogonal by Löwdin's method, and our own script averages over energy, so counts and shares are approximate.", "A shell's centre is the mean energy of the middle 80% of its filled states, over all its element's atoms, and its marks are the means around their 10% and 90% points. Its count includes its share of the bonds, so a formally empty shell has one too.", "Energies are from the Fermi level, and states are counted down to −12 eV, or −17 for La 5d, As 4s and As 4p. A shell may have gaps between its marks, so its centre is a mean and needn't be a level. Weight in a distant band can pull a mark far out, and the centre too.", "Densities of states are of both spins, and are converged to about 5%, except beside narrow peaks and in dips. Those at the Fermi level are averaged over about 0.1 eV, so beside a steep edge they take in its tail.", "The rest of the states lies in shells that aren't named, such as most elements' outer s, or in no orbital, as between the atoms. Most metals' empty p shells aren't projected on, so their neighbours' counts and shares take in part of that weight.", "The d shell of La is wide enough to take in part of the neighbours' states, so its weight in the filled states and at the Fermi level can be too high.", "The f shell of La is empty in the free atom, so its count is mixed in from other states, and its weight in the filled states and at the Fermi level depends much on the projection.", "These states are calculated without spin–orbit coupling, which would split Ir 5d.", "The remaining notes are on the crystal's structure and ground state.", "r²SCAN can give a metal moments that are too large, or that the real one lacks, and can choose the wrong order."], "caution": "The crystal's structure or ground state is in some doubt; see the notes after the results.", "structure": {"cell": {"a": 4.231, "c": 10.148}, "sites": [["La", "2g", 0, 0.5, 0.2404], ["Ni", "1a", 0, 0, 0], ["Ir", "1c", 0.5, 0.5, 0.5], ["Ir", "1d", 0, 0, 0.5], ["Ir", "2g", 0, 0.5, 0.8763], ["As", "1b", 0.5, 0.5, 0], ["As", "2g", 0, 0.5, 0.6385]], "relaxed_in": "r²SCAN", "starting_structure": "a calculated one from the Alexandria database"}, "values": {"filled_shells": {"La 5d": {"electrons_per_atom": 2.3, "centre_eV": -3.07, "lower_mark_eV": null, "upper_mark_eV": -0.6}, "La 4f": {"electrons_per_atom": 0.2, "centre_eV": -2.14, "lower_mark_eV": -5.1, "upper_mark_eV": -0.4}, "Ni 3d": {"electrons_per_atom": 8.8, "centre_eV": -1.95, "lower_mark_eV": -3.8, "upper_mark_eV": -0.6}, "Ir 5d": {"electrons_per_atom": 7.9, "centre_eV": -3.26, "lower_mark_eV": -5.6, "upper_mark_eV": -1.3}, "As 4s": {"electrons_per_atom": 1.5, "centre_eV": -12.45, "lower_mark_eV": -13.1, "upper_mark_eV": -7.1}, "As 4p": {"electrons_per_atom": 3.5, "centre_eV": -5.02, "lower_mark_eV": -7.0, "upper_mark_eV": -1.3}}, "states_at_the_fermi_level_per_eV_per_atom": 0.37, "mean_states_per_eV_per_atom_in_ranges_from_the_fermi_level": {"−1.5 to 0 eV": 0.78, "−0.3 to 0 eV": 0.4, "0 to 0.3 eV": 0.48, "0 to 1.5 eV": 0.53}, "shares_at_the_fermi_level_percent": {"Ir 5d": 34, "Ni 3d": 26, "La 5d": 17, "As 4p": 11, "La 4f": 3, "As 4s": 1, "the rest": 8}, "states_at_the_fermi_level_per_eV_per_atom_of_its_element": {"La 5d": 0.3, "La 4f": 0.06, "Ni 3d": 0.95, "Ir 5d": 0.31, "As 4s": 0.013, "As 4p": 0.14}}, "ground_state": {"method": "r²SCAN", "program": "our DFT code", "energy_above_hull_meV_per_atom": 26, "magnetic_order": "antiferromagnetic", "kind_of_order_is_decided_in_this_method": false}, "notes_on_the_results": {"notes": ["Part of La 5d lies far down, among the s bands, which pull its lower mark down to −8.7 eV, so that isn't given as a value.", "Within 1.5 eV of the Fermi level the density of states, per eV and atom and averaged over about 0.1 eV, is highest (1.35) at −1.15 eV. Within 1.5 eV of the Fermi level it is lowest (0.37) at the Fermi level.", "The remaining notes are on the crystal's structure and ground state.", "The magnetic order is undecided, since the lowest states are too close to rank with confidence."]}, "run_times": {"this_property": ["Our DFT code, r²SCAN single point with density of states (40 atoms, 243 k-points, 768-point k-mesh for the density of states, spin-polarised): 14 min on 16 vCPUs (AMD EPYC)."]}}